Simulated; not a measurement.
{"formula": "SrSnS3", "space_group": "Pnma", "property": "lattice thermal conductivity", "of": {"temperature_K": 600}, "method": {"name": "the phonons' Boltzmann equation with three-phonon, four-phonon and isotope scattering, and wave-like tunnelling between branches, on forces from r²SCAN", "program": "The DFT code, phono3py 4.13 and FourPhonon 1.3, with our own scripts for the force constants", "known_error": "In our test of r²SCAN near 300 K on 7 crystals with such strongly damped phonons, it was typically a factor of 1.4 from the measured value, and mostly too low."}, "notes": ["The crystal is taken as perfectly ordered, and any mixing of its elements on one kind of site, as in a solid solution, would usually lower the conductivity, and greatly if their masses differ widely.", "The conductivity is a mean over directions, for the perfect lattice as it is at 0 K, whether or not that survives to this temperature.", "The force constants were fitted to the forces in 70 randomly displaced supercells, with Born charges found by perturbation theory with r²SCAN.", "The strongest bonds set the cubic forces' share, which says little of a loosely held atom.", "The carriers' medians are weighted by the heat that each mode carries, and that of the free path needn't be the product of the other two. These medians follow whichever modes still carry the heat, so more scattering can raise them.", "Branches are counted from the lowest at each wavevector.", "The phonons' mesh has 315 wavevectors, and a listed mode's share of the heat is that of all its equivalent wavevectors together. The modes nearest Γ also stand for the longer waves that the mesh misses, so their shares, and those of the lowest frequencies, depend on the mesh.", "Tunnelling between branches is in the conductivity, and is left out of the shares of the heat and of the medians.", "The grains' walls are taken to scatter every phonon. The values by axis within one grain have the bulk crystal's tunnelling.", "An element's sites are numbered in the order in which the structure lists them.", "Wavevectors q are in the reciprocal axes of the conventional cell.", "The values leave out spin–orbit coupling.", "The remaining notes are on the crystal's structure and ground state.", "The gap in r²SCAN is typically 20 to 30% too narrow, by our tests."], "caution": "Some of these results are doubtful; see the notes after them.", "values": {"conductivity_W_per_m_K": 1.2, "conductivity_by_axis_W_per_m_K": {"a": 0.91, "b": 1.8, "c": 0.99}, "isotopically_pure_conductivity_W_per_m_K": 1.2, "conductivity_in_100_nm_grains_W_per_m_K": 1.1, "conductivity_by_axis_within_one_100_nm_grain_W_per_m_K": {"a": 0.8, "b": 1.6, "c": 0.84}, "frequency_below_which_heat_is_carried_in_100_nm_grains_cm-1": {"50%": 52, "90%": 140}, "percent_of_heat_by_the_lowest_three_branches_in_100_nm_grains": 47, "lattice_thermal_diffusivity_mm2_per_s": 0.7, "isochoric_heat_capacity_MJ_per_m3_K": 1.77, "heat_carriers": {"median_free_path_nm": 9.4, "median_speed_km_per_s": 2.3, "median_lifetime_ps": 3.9, "percent_of_heat_capacity_that_carries_half_the_heat": 0.89}, "frequency_below_which_heat_is_carried_cm-1": {"50%": 46, "90%": 134}, "percent_of_heat_by_frequency_cm-1": {"0 to 20": 8, "20 to 40": 31, "40 to 60": 23, "60 to 80": 11, "80 to 100": 8, "100 to 120": 5, "120 to 140": 5, "140 to 160": 2, "160 to 180": 0, "180 to 200": 1, "over 200": 5}, "percent_of_heat_by_branch": {"1": 20, "2": 16, "3": 16, "4": 5, "5": 12, "6": 2, "7 to 60": 29}, "modes_that_carry_the_most_heat": [{"branch": 3, "at": "q = (0, 1/15, 0)", "equivalent_wavevectors": 2, "frequency_cm-1": 29, "speed_km_per_s": 5.0, "lifetime_ps": 20, "percent_of_heat": 4.6}, {"branch": 5, "at": "q = (0, 1/15, 1/3)", "equivalent_wavevectors": 4, "frequency_cm-1": 46, "speed_km_per_s": 4.3, "lifetime_ps": 8.2, "percent_of_heat": 3.2}, {"branch": 5, "at": "q = (1/7, 1/15, 1/3)", "equivalent_wavevectors": 8, "frequency_cm-1": 52, "speed_km_per_s": 4.1, "lifetime_ps": 4.9, "percent_of_heat": 3.0}, {"branch": 5, "at": "q = (1/7, 0, 1/3)", "equivalent_wavevectors": 4, "frequency_cm-1": 45, "speed_km_per_s": 4.2, "lifetime_ps": 7.3, "percent_of_heat": 2.7}, {"branch": 3, "at": "q = (1/7, 0, 0)", "equivalent_wavevectors": 2, "frequency_cm-1": 22, "speed_km_per_s": 3.8, "lifetime_ps": 19, "percent_of_heat": 2.5}, {"branch": 1, "at": "q = (0, 1/15, 0)", "equivalent_wavevectors": 2, "frequency_cm-1": 16, "speed_km_per_s": 2.8, "lifetime_ps": 31, "percent_of_heat": 2.2}, {"branch": 1, "at": "q = (1/7, 1/15, 0)", "equivalent_wavevectors": 4, "frequency_cm-1": 19, "speed_km_per_s": 2.3, "lifetime_ps": 23, "percent_of_heat": 2.1}, {"branch": 2, "at": "q = (1/7, 1/15, 1/3)", "equivalent_wavevectors": 8, "frequency_cm-1": 32, "speed_km_per_s": 2.6, "lifetime_ps": 7.6, "percent_of_heat": 1.9}], "heat_capacity_weighted_anharmonic_linewidth_percent_of_frequency": 5.3, "cubic_forces_at_classical_thermal_displacements_percent_of_harmonic": 26, "four_phonon_percent_of_heat_carrying_phonons_scattering": 11, "tunnelling_percent_of_conductivity": 21}, "structure": {"cell": {"a": 8.336, "b": 3.888, "c": 14.179}, "sites": [["Sr", "4c", 0.0754, 0.25, 0.1769], ["Sn", "4c", 0.3278, 0.25, 0.9422], ["S", "4c", 0.2039, 0.25, 0.785], ["S", "4c", 0.3472, 0.25, 0.5047], ["S", "4c", 0.4737, 0.25, 0.1043]], "relaxed_in": "r²SCAN", "starting_structure": "a calculated one from the Materials Project"}, "ground_state": {"method": "r²SCAN", "program": "dft", "energy_above_hull_meV_per_atom": 4, "magnetic_order": "none"}, "notes_on_the_results": {"notes": ["The conductivity would be 10% higher without four-phonon scattering, and unchanged in the relaxation-time approximation.", "Our own correction for the longest sound waves, which phono3py's mesh samples poorly, gives 11% of the conductivity.", "Tunnelling isn't calculated again for the mean values without four-phonon scattering, with one isotope of each element and in grains, but is held at 0.26 W/(m K).", "By the fitted force constants, the lowest optical mode at Γ is 51 cm⁻¹, moving the atoms mostly along b, with 72% of its kinetic energy on Sn and 25% on S (13% on S2 and 11% on S3); and the lowest mode of the waves that double the cell, at q = (0, 0, 1/2), is 30 cm⁻¹, moving the atoms mostly along a, with 39% of its kinetic energy on Sn, 31% on Sr and 30% on S (10% on S2). Under 40 cm⁻¹ the fit can be off by tens of cm⁻¹, and can hide a weak instability.", "At 600 K its phonons are strongly damped. Heat then also shifts their frequencies, which is left out, and can change the value by a third or more.", "A separate calculation of its harmonic spectrum, by frozen waves, found no imaginary mode at its own wavevectors."]}, "run_times": {"this_property": ["Drawing of randomly displaced supercells: 2 s on 4 vCPUs (Intel Xeon).", "r²SCAN single point, 74 runs: from 12 s (100 atoms, 2 k-points) to 70 s (100 atoms, 12 k-points) on 16 vCPUs (AMD EPYC), summing to 29 min.", "r²SCAN DFPT permittivity and Born charges with their ground state (20 atoms, 60 k-points, further k-points of its own for the field's response): 56 s on 16 vCPUs (AMD EPYC).", "phono3py and FourPhonon, phonon Boltzmann transport with three-phonon scattering and randomly sampled four-phonon processes, after a fit of force constants to given forces (20 atoms, 315 three-phonon q-points): 3.8 min on 16 vCPUs (AMD EPYC).", "Together these used 9.1 vCPU-hours."]}}